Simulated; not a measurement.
{"formula": "CaGeSe2", "space_group": "Pmn2_1", "property": "relaxed structure and formation energy", "method": {"name": "r²SCAN+rVV10", "program": "dft"}, "notes": ["A learned potential took the relaxation's first steps, and DFT finished it. No distortion of lower symmetry was looked for, except any that an order of spins or orbitals brings, so the crystal may be unstable against one.", "The hull is built from a list of measured and predicted phases of these elements, in the same method. Most of those were relaxed by a learned potential and then loosely by DFT, which in a few left the potential's cell as it was.", "A label such as Se1 counts that element's sites, in the structure's order.", "The formation energy is relative to fcc Ca, diamond Ge and trigonal Se.", "The gap in r²SCAN+rVV10 is typically 20 to 30% too narrow, by our tests."], "structure": {"cell": {"a": 4.036, "b": 11.659, "c": 4.172}, "sites": [["Ca", "2a", 0, 0.128, 0], ["Ge", "2a", 0, 0.6216, 0.0272], ["Se", "2a", 0, 0.3819, 0.9362], ["Se", "2a", 0, 0.8717, 0.0017]], "relaxed_in": "r²SCAN+rVV10", "before_relaxation": {"source": "a calculated one from the Open Quantum Materials Database", "space_group": "Pmn2_1", "cell": {"a": 4.08, "b": 11.748, "c": 4.212}, "sites": [["Ca", "2a", 0, 0.1295, 0], ["Ge", "2a", 0, 0.6255, 0.0137], ["Se", "2a", 0, 0.3816, 0.9246], ["Se", "2a", 0, 0.8729, 0.0022]]}}, "values": {"formation_energy_eV_per_atom": -1.226, "energy_above_hull_meV_per_atom": 63, "cohesive_energy_eV_per_atom": 4.15, "band_gap_eV": 1.17, "gap_is_direct": true, "least_direct_gap_eV": 1.17, "density_g_per_cm3": 4.58, "volume_Å3_per_atom": 24.54, "magnetic_order": "none", "dimensions_of_bonding": 3, "is_polar": true, "nearest_neighbours_Å": {"Ge–Se": 2.64, "Ca–Se": 2.9}, "neighbours": {"Ca": "6 Se at 2.90 to 2.99 Å [CaSe₆ octahedron, angles 86 to 94°]", "Ge": "6 Se at 2.64 to 3.19 Å [GeSe₆ octahedron, uneven bonds, angles 79 to 100°]", "Se1": "5 Ge (2 at 2.64, 1 at 2.82 and 2 at 3.19 Å) and 1 Ca at 2.97 Å", "Se2": "5 Ca (2 at 2.90, 2 at 2.91 and 1 at 2.99 Å) and 1 Ge at 2.92 Å"}, "lowest_mixture_of_other_formulas": [{"formula": "CaSe", "space_group": "Fm-3m", "share_of_atoms": 0.5, "formation_energy_eV_per_atom": -2.337, "structure_is_from": "the Materials Project"}, {"formula": "GeSe", "space_group": "R-3m", "share_of_atoms": 0.5, "formation_energy_eV_per_atom": -0.242, "structure_is_from": "Alexandria"}], "energy_above_that_mixture_meV_per_atom": 63}, "notes_on_the_results": {"notes": ["Through its 6 Se, Ca shares edges with 8 Ca and 4 Ge, and corners with 4 Ca (Ca–Se–Ca 180°) and 2 Ge. Through its 6 Se, Ge shares edges with 4 Ca and 8 Ge, and corners with 2 Ca and 4 Ge (Ge–Se–Ge 169°).", "Another structure of this formula, one from Alexandria in space group Pm, lies 27 meV per atom below the crystal. That structure has a formation energy of −1.252 eV per atom and 24.9 Å³ per atom, and is listed with 4 atoms in its primitive cell. On its own mesh of k-points, that structure's gap is 1.3 eV in r²SCAN+rVV10.", "The GeSe in the mixture lies 29 meV per atom below a measured form, which is in space group Pnma (COD 1528768).", "No moments survive from a start with parallel spins.", "The band gap is direct, at a point near k = (0, 0.31, 0.44). Here k is in the reciprocal axes of the conventional cell."], "on_the_method": {"known_error": "On compounds with a large volume per atom in our tests, it missed measured formation enthalpies by 0.06 eV per atom and volumes by 1.7% on average. Its competing phases and elements may have used any of our builds. Put on one zero, their energies agreed within 0.13 meV per atom in nine of ten, but about one magnetic run in fifty ended in another state."}}, "run_times": {"relaxation_and_ground_state": ["The learned potential PET-MAD, first guess at the structure, which DFT may not use (8 atoms): 15 s on 4 vCPUs (Intel Xeon).", "r²SCAN+rVV10 single point, 2 runs (8 atoms): 17 s (196 k-points) and 18 s (50 k-points, spin-polarised) on 4 vCPUs (Intel Xeon).", "r²SCAN+rVV10 relaxation (8 atoms, 50 k-points, 7 steps): 20 s on 4 vCPUs (Intel Xeon).", "r²SCAN+rVV10 single point with band energies, 4 runs (8 atoms, 50 k-points): from 14 s (bands at 28 k-points) to 27 s (bands at 92 k-points) on 4 vCPUs (Intel Xeon), summing to 72 s.", "Together these used 9.5 vCPU-minutes."]}}